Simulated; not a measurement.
{"formula": "Sc3AuN", "space_group": "Pm-3m", "property": "Mössbauer parameters", "of": {"nucleus": "197Au"}, "method": {"name": "r²SCAN", "program": "dft", "known_error": "In our tests on ten salts, and no alloy, its splittings missed the measured ones by 0.4 mm/s on average, and by as much where they were small."}, "notes": ["The parameters are for atoms at rest. They are calculated with harder PAW data than usual. Velocities are for the γ ray of 77.3 keV.", "The hyperfine field rests on the calculated magnetic order, leaves out its orbital and dipolar parts, which can be as large, and isn't given as a value. It has hardly been tested at this nucleus, and may be several times off.", "The line was fitted to shifts from −1.47 to +2.45 mm/s, so one outside that range may be further off.", "The values leave out spin–orbit coupling."], "caution": "The crystal's structure or ground state is in some doubt; see the notes after the results.", "structure": {"cell": {"a": 4.383}, "sites": [["Sc", "3c", 0, 0.5, 0.5], ["Au", "1a", 0, 0, 0], ["N", "1b", 0.5, 0.5, 0.5]], "relaxed_in": "r²SCAN", "starting_structure": "a calculated one from the Open Quantum Materials Database"}, "values": {"sites": {"Au": {"isomer_shift_mm_per_s": null, "quadrupole_splitting_mm_per_s": 0, "contact_hyperfine_field_T": null}}}, "ground_state": {"method": "r²SCAN", "program": "dft", "energy_above_hull_meV_per_atom": 44, "magnetic_order": "ferromagnetic", "kind_of_order_is_decided_in_this_method": false}, "notes_on_the_results": {"notes": ["At Au the isomer shift comes out as +4.74 mm/s.", "At Au the calculation gives a contact hyperfine field of −33.8 T, counted as positive along the crystal's net spin moment.", "By Löwdin's projections, Au's d orbitals hold 9.54 electrons. These counts move charge from anions to cations, so they compare only between sites with like neighbours, and to about 0.03 electron.", "The isomer shift is against a source in Pt, from the density at the nucleus by a straight line that is fitted to the measured shifts of 12 sites. It misses those by nearly a fifth of their range, so the shift isn't given as a value.", "The remaining notes are on the crystal's structure and ground state.", "The crystal lies 44 meV per atom above another structure of this formula, one from OQMD in space group Imma.", "The magnetic order is undecided, since the lowest states are too close to rank with confidence. DFT often gives a metal weak moments that the real one lacks, so this one's may not be real."]}, "run_times": {"this_property": ["r²SCAN single point with electric field gradients, 2 runs (5 atoms, spin-polarised, 800 eV cutoff): 81 s (2,916 k-points) and 2.0 min (4,394 k-points) on 4 vCPUs (Intel Xeon).", "r²SCAN single point (5 atoms, 11×11×11 k-mesh, spin-polarised): 28 s on 4 vCPUs (Intel Xeon).", "Together these used 15 vCPU-minutes."]}}